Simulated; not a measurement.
{"formula": "LaTiNbO6", "space_group": "C2", "property": "core-level shift in X-ray photoemission", "of": {"line": "Nb 3d", "reference": "niobium, in space group 229"}, "method": {"name": "r²SCAN without spin–orbit coupling, with a core electron taken out of one atom in a supercell of 54 atoms, and the valence electrons relaxed (ΔSCF). Our own script subtracts the reference crystal's result", "program": "VASP 6.6.1, with our DFT code and pydefect 0.10.1 for a charged supercell's images", "known_error": "In our tests on 16 lines of oxides with a gap, 11 shifts were 0.4 to 1.5 eV above the measured ones, by 1.1 on average, and the others, which were Ti's and those of the narrow-gap Bi₂O₂Se, were up to 0.8 below them."}, "notes": ["The hole leaves the supercell charged. The screening part includes a correction of +0.49 eV for its periodic images, with the electrons' permittivity of 4.1 to 5.2 that our DFT code gives in r²SCAN.", "Counted from the valence band's top, as the known error's measurements of such crystals are too, a shift tells as much of that top as of the atom's charge. Counted from the Fermi level, as most spectra are, the line would lie higher by up to that top's real distance from the conduction band. The top is r²SCAN's, whose error differs between kinds of state, so a small shift between two crystals with unlike tops may be the functional's.", "A positive shift is a higher binding energy than the reference's. The initial-state part is from the level's depth in the ground state, and the screening part is positive where the hole is screened less well than in the reference. Satellites, vibrations and surfaces are left out.", "The level's depth is from the crystal's own cell, and the screening part from two runs of the supercell with the same settings, with the hole and without. There the hole's atom is a species of its own, and the others may have softer PAW files.", "The reference was calculated at its measured structure.", "The remaining notes are on the crystal's structure and ground state.", "In a wide-gap oxide of Ti, V, Nb, Ta, Mo or W, the gap in r²SCAN is typically 0 to 15% below the measured edge of absorption, by our tests."], "values": {"binding_energy_from_the_valence_band_top_eV": 204.44, "binding_energy_shift_eV": 2.14, "initial_state_part_eV": 0.33, "screening_part_eV": 1.81, "counted_from": "the valence band's top", "reference_counted_from": "the Fermi level"}, "structure": {"cell": {"a": 11.191, "b": 8.858, "c": 5.273, "beta": 115.06}, "sites": [["La", "2a", 0, 0, 0], ["La", "2b", 0, 0.3796, 0.5], ["Ti", "4c", 0.236, 0.6059, 0.2023], ["Nb", "4c", 0.2304, 0.77, 0.6955], ["O", "4c", 0.1411, 0.6063, 0.7931], ["O", "4c", 0.1406, 0.1498, 0.4041], ["O", "4c", 0.141, 0.2279, 0.9029], ["O", "4c", 0.1406, 0.7678, 0.2865], ["O", "4c", 0.1404, 0.9343, 0.7724], ["O", "4c", 0.1462, 0.4467, 0.2785]], "relaxed_in": "r²SCAN", "starting_structure": "a calculated one from the Materials Project"}, "ground_state": {"method": "r²SCAN", "program": "our DFT code", "energy_above_hull_meV_per_atom": 14, "magnetic_order": "none"}, "notes_on_the_results": {"notes": ["The remaining notes are on the crystal's structure and ground state.", "The crystal lies 14 meV per atom above another structure of this formula, one from the Materials Project in space group Pna2_1."]}, "run_times": {"this_property": ["Our DFT code, r²SCAN DFPT permittivity and Born charges with their ground state (18 atoms, 45 k-points, further k-points of its own for the field's response): 12 s on 16 vCPUs (AMD EPYC).", "pydefect, image-charge correction: 3 s on 4 vCPUs (AMD EPYC).", "Its runs, timed or not, include those on its reference."]}}